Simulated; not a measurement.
{"formula": "InGeTaO6", "space_group": "P-31c", "property": "electric field gradients and quadrupole couplings", "method": {"name": "r²SCAN", "program": "dft", "known_error": "In our tests on 74 crystals, 83 quadrupole couplings of various elements lay typically 10% from the measured ones, and within 25% four times in five, though small ones can be far off."}, "notes": ["The gradients are for atoms at rest. Vzz is the tensor's principal value of largest size. A coupling is the size of eQVzz/h, for the isotope's tabulated quadrupole moment Q (Stone, IAEA, INDC(NDS)-0833, 2021).", "Spin–orbit coupling is left out, which can move the gradients at and beside In and Ta. In our tests it moved some heavy elements' by next to nothing, and Bi's in Bi₂Se₃ by over half.", "The remaining notes are on the crystal's structure and ground state.", "In a wide-gap oxide of Ti, V, Nb, Ta, Mo or W, the gap in r²SCAN is typically 0 to 15% below the measured edge of absorption, by our tests."], "caution": "Some of these results are doubtful; see the notes after them.", "values": {"sites": {"In": {"Vzz_1e21_V_per_m2": -0.23, "asymmetry": 0.0, "Vzz_axis": "along c", "isotope": "115In", "quadrupole_coupling_size_MHz": 4.29, "highest_NQR_line_MHz": 0.715}, "Ge": {"Vzz_1e21_V_per_m2": 0.44, "asymmetry": 0.0, "isotope": "73Ge", "quadrupole_coupling_size_MHz": 2.07, "highest_NQR_line_MHz": 0.346}, "Ta": {"Vzz_1e21_V_per_m2": 19.8, "asymmetry": 0.0, "isotope": "181Ta", "quadrupole_coupling_size_MHz": 1519, "highest_NQR_line_MHz": 326}, "O": {"Vzz_1e21_V_per_m2": 6.63, "asymmetry": 0.88, "isotope": "17O", "quadrupole_coupling_size_MHz": 4.1, "highest_NQR_line_MHz": 1.11}}}, "structure": {"cell": {"a": 5.074, "c": 9.168}, "sites": [["In", "2b", 0, 0, 0], ["Ge", "2c", "1/3", "2/3", 0.25], ["Ta", "2d", "2/3", "1/3", 0.25], ["O", "12i", 0.0131, 0.3636, 0.1361]], "relaxed_in": "r²SCAN", "starting_structure": "a calculated one from the Alexandria database"}, "ground_state": {"method": "r²SCAN", "program": "dft", "energy_above_hull_meV_per_atom": 75, "magnetic_order": "none"}, "notes_on_the_results": {"notes": ["By Löwdin's projections, In's p orbital along the axis of Vzz holds 0.37 electrons, and the two across it 0.38 each on average. These counts move charge from anions to cations, so they compare only between sites with like neighbours, and to about 0.03 electron. In our tests an imbalance of under 0.2 electron followed the gradient poorly.", "Where the asymmetry is near 1, Vzz's sign and axis say little."]}, "run_times": {"this_property": ["r²SCAN single point with electric field gradients (18 atoms, 256 k-points): 14 s on 4 vCPUs (AMD EPYC).", "r²SCAN single point (18 atoms, 256 k-points): 16 s on 4 vCPUs (AMD EPYC).", "Together these used 2.0 vCPU-minutes."]}}